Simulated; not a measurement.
{"formula": "TlBe2(BO3)F2", "space_group": "R32", "property": "orbital make-up of the electronic states", "method": {"name": "r²SCAN, with Löwdin's projections of the states", "program": "our DFT code", "known_error": "In our tests on 61 crystals, our DFT code and VASP agreed within 0.05 eV on a centre and 1 point on a share nine times in ten, but another choice of orbitals often changes a share by 10 to 60% of itself, and typically moves a centre by 0.1 eV, or by 0.3 for an early metal's d and 0.7 for a metal's p."}, "notes": ["Our DFT code projects the states on free atoms' orbitals, made orthogonal by Löwdin's method, and our own script averages over energy, so counts and shares are approximate.", "A shell's centre is the mean energy of the middle 80% of its filled states, over all its element's atoms, and its marks are the means around their 10% and 90% points. Its count includes its share of the bonds, so a formally empty shell has one too.", "What a shell has below the lowest energy that is counted, as in the 2s bands of N, O and F, is left out, so its count can be short.", "Energies are from the valence-band top, and states are counted down to −12 eV, or −17 for Tl 6s. A shell may have gaps between its marks, so its centre is a mean and needn't be a level. Weight in a distant band can pull a mark far out, and the centre too.", "The shares of the highest filled and the lowest empty state are means over any states that are degenerate with them. Those within 0.3 eV can differ, since a flatter band nearby can outweigh that state.", "The rest of the states lies in shells that aren't named, such as most elements' outer s, or in no orbital, as between the atoms.", "These states are calculated without spin–orbit coupling, which would split Tl 6p.", "The remaining notes are on the crystal's structure and ground state.", "The gap in r²SCAN is typically 20 to 30% too narrow, by our tests.", "With spin–orbit coupling a gap in r²SCAN is usually too narrow, so it needn't be nearer the real one than the gap without."], "values": {"filled_shells": {"Tl 6s": {"electrons_per_atom": 1.8, "centre_eV": -1.63, "lower_mark_eV": -4.1, "upper_mark_eV": -0.1}, "Tl 6p": {"electrons_per_atom": 0.4, "centre_eV": -2.72, "lower_mark_eV": -4.2, "upper_mark_eV": -1.3}, "B 2p": {"electrons_per_atom": 1.1, "centre_eV": -4.65, "lower_mark_eV": -6.3, "upper_mark_eV": -2.2}, "O 2p": {"electrons_per_atom": 5.0, "centre_eV": -3.29, "lower_mark_eV": -6.6, "upper_mark_eV": -1.0}, "F 2p": {"electrons_per_atom": 5.6, "centre_eV": -2.69, "lower_mark_eV": -4.2, "upper_mark_eV": -1.0}}, "shares_within_0.3_eV_of_the_valence_band_top_percent": {"Tl 6s": 51, "F 2p": 40, "O 2p": 8, "the rest": 2}, "shares_within_0.3_eV_of_the_conduction_band_bottom_percent": {"Tl 6p": 83, "F 2p": 1, "O 2p": 1, "the rest": 15}, "shares_of_the_highest_filled_state_percent": {"Tl 6s": 54, "F 2p": 43, "O 2p": 2, "the rest": 1}, "shares_of_the_lowest_empty_state_percent": {"Tl 6p": 84, "F 2p": 1, "the rest": 15}}, "structure": {"cell": {"a": 4.439, "c": 19.669}, "sites": [["Tl", "3a", 0, 0, 0], ["Be", "6c", 0, 0, 0.195], ["B", "3b", 0, 0, 0.5], ["O", "9e", 0.3088, 0, 0.5], ["F", "6c", 0, 0, 0.273]], "relaxed_in": "r²SCAN", "starting_structure": "a measured one from the Crystallography Open Database"}, "ground_state": {"method": "r²SCAN", "program": "our DFT code", "energy_above_hull_meV_per_atom": 0, "magnetic_order": "none"}, "run_times": {"this_property": ["Our DFT code, r²SCAN single point with density of states (9 atoms, 7×7×7 k-mesh, 15×15×15 k-mesh for the density of states): 18 s on 16 vCPUs (AMD EPYC)."]}}